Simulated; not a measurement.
{"formula": "LiEu3SiO4Cl3", "space_group": "Pmna", "property": "relaxed structure and formation energy", "method": {"name": "r²SCAN", "program": "dft", "known_error": "On oxides and halides in our tests, it missed measured formation enthalpies by 0.07 eV per atom and volumes by 1% on average. Its competing phases and elements may have used any of our builds. Put on one zero, their energies agreed within 0.13 meV per atom in nine of ten, but about one magnetic run in fifty ended in another state."}, "notes": ["A learned potential took the relaxation's first steps, and DFT finished it. No distortion of lower symmetry was looked for, except any that an order of spins or orbitals brings, so the crystal may be unstable against one.", "The hull is built from a list of measured and predicted phases of these elements, in the same method. Most of those were relaxed by a learned potential and then loosely by DFT, which in a few left the potential's cell as it was.", "A label such as Li1 counts that element's sites, in the structure's order.", "Our list of phases has no other structure of this formula, so none was compared.", "r²SCAN can make the volume of a compound of divalent Eu 5% too small.", "r²SCAN can choose the wrong magnetic order, or give one to a crystal that really has none."], "structure": {"cell": {"a": 9.404, "b": 6.969, "c": 13.546}, "sites": [["Li", "2a", 0, 0, 0], ["Li", "2b", 0.5, 0, 0], ["Eu", "4f", 0.2408, 0.5, 0], ["Eu", "4g", 0.25, 0.1684, 0.25], ["Eu", "4h", 0, 0.2774, 0.6907], ["Si", "4h", 0, 0.2931, 0.3885], ["O", "4h", 0, 0.078, 0.341], ["O", "4h", 0, 0.2765, 0.5084], ["O", "8i", 0.1391, 0.4128, 0.3504], ["Cl", "4h", 0, 0.2998, 0.1071], ["Cl", "8i", 0.1834, 0.1653, 0.8742]], "relaxed_in": "r²SCAN", "before_relaxation": {"source": "a measured one from the Crystallography Open Database", "space_group": "Pmna", "cell": {"a": 9.469, "b": 6.995, "c": 13.68}, "sites": [["Li", "2a", 0, 0, 0], ["Li", "2b", 0.5, 0, 0], ["Eu", "4f", 0.2406, 0.5, 0], ["Eu", "4g", 0.25, 0.1701, 0.25], ["Eu", "4h", 0, 0.278, 0.6894], ["Si", "4h", 0, 0.2918, 0.3885], ["O", "4h", 0, 0.0774, 0.3395], ["O", "4h", 0, 0.2724, 0.5082], ["O", "8i", 0.1395, 0.4115, 0.3515], ["Cl", "4h", 0, 0.3015, 0.1071], ["Cl", "8i", 0.1834, 0.1652, 0.8736]]}}, "values": {"formation_energy_eV_per_atom": -2.938, "energy_above_hull_meV_per_atom": 1, "cohesive_energy_eV_per_atom": 5.27, "band_gap_eV": 0.83, "gap_is_direct": true, "least_direct_gap_eV": 0.83, "density_g_per_cm3": 4.95, "volume_Å3_per_atom": 18.49, "magnetic_order": "ferromagnetic", "kind_of_order_is_decided_in_this_method": true, "net_moment_μB_per_formula_unit": 21.0, "dimensions_of_bonding": 3, "is_polar": false, "nearest_neighbours_Å": {"Si–O": 1.63, "Li–O": 1.93, "Eu–O": 2.4, "Li–Cl": 2.54}, "neighbours": {"Li1": "6 Cl (2 at 2.54 and 4 at 2.68 Å) [LiCl₆ octahedron, angles 80 to 100°]", "Li2": "4 O (2 at 1.93 and 2 at 2.22 Å, the nearest two 180° apart) [LiO₄ square, uneven bonds, angles 79 to 101°]", "Eu1": "4 O (2 at 2.40 and 2 at 2.89 Å, the nearest two 124° apart) and 4 Cl (2 at 2.94 and 2 at 3.03 Å) [distorted EuO₄Cl₄ square antiprism]", "Eu2": "4 O (2 at 2.42 and 2 at 2.73 Å, the nearest two 90° apart), 4 Cl (2 at 2.94 and 2 at 3.18 Å) and 2 Si at 3.13 Å [EuO₄Cl₄ square antiprism]", "Eu3": "4 O (1 at 2.47, 1 at 2.51 and 2 at 2.58 Å), 4 Cl (2 at 3.12 and 2 at 3.20 Å) and 1 Si at 3.18 Å", "Si": "4 O at 1.63 Å [SiO₄ tetrahedron]", "O1": "1 Si at 1.63 Å, 1 Li at 2.22 Å and 3 Eu (1 at 2.51 and 2 at 2.73 Å)", "O2": "1 Si at 1.63 Å, 1 Li at 1.93 Å and 3 Eu (1 at 2.47 and 2 at 2.89 Å)", "O3": "1 Si at 1.63 Å and 3 Eu (1 at 2.40, 1 at 2.42 and 1 at 2.58 Å)", "Cl1 and Cl2": "1 Li at 2.54 to 2.68 Å and 4 Eu at 2.94 to 3.20 Å"}, "shortest_distances_of_other_pairs_Å": {"Li–Si": 2.54, "Li–Eu": 3.23, "Eu–Eu": 3.88}, "lowest_mixture_of_other_formulas": [{"formula": "Eu5SiO4Cl6", "space_group": "C2/c", "share_of_atoms": 0.667, "formation_energy_eV_per_atom": -2.975, "structure_is_from": "the Materials Project"}, {"formula": "Li2EuSiO4", "space_group": "P3_121", "share_of_atoms": 0.333, "formation_energy_eV_per_atom": -2.864, "structure_is_from": "the Materials Project"}], "energy_above_that_mixture_meV_per_atom": 1}, "measured": ["Measured at an unlisted temperature: a = 9.469 Å, b = 6.995 Å and c = 13.680 Å (Jacobsen and Meyer, Zeitschrift für anorganische und allgemeine Chemie 620, 1351, 1994; COD 1535970). The relaxed volume is 2.0% smaller. In the measured cell, the relaxed fractional coordinates put every atom within 0.03 Å of its measured place.", "Measured: volume 18.88 Å³/atom (diffraction)."], "notes_on_the_results": {"notes": ["Through its 6 Cl, Li1 shares edges with 10 Eu, and corners with 4 Eu. Through its 4 O, Li2 shares edges with 2 Eu and 2 Si, and corners with 8 Eu. Through their 4 O and 4 Cl, Eu1 and Eu2 each share faces with 2 Eu, edges with 2 Li, 4 Eu and 2 Si, and corners with 2 Li and 6 Eu. Through its 4 O and 4 Cl, Eu3 shares faces with 4 Eu, edges with 2 Li, 2 Eu and 1 Si, and corners with 2 Li, 4 Eu and 2 Si. Through its 4 O, Si shares edges with 1 Li and 5 Eu, and corners with 2 Eu.", "The formation energy is relative to bcc Li, distorted bcc Eu (antiferromagnetic in r²SCAN), diamond Si, O₂ molecules and Cl₂ molecules.", "The relaxed crystal is itself among the listed phases, one from the Materials Project, and the Materials Project or the COD lists a sample in its space group.", "The band gap is direct, at Γ. Both edges of the gap belong to the majority spin. The valence bands are as high at the zone-boundary point k = (0.5, 0, 0.5), to within 0.01 eV. r²SCAN puts europium's filled 4f states too high, so the real gap may be much wider than r²SCAN's. Here k is in the reciprocal axes of the conventional cell."]}, "run_times": {"relaxation_and_ground_state": ["The learned potential PET-OMat, first guess at the structure, which DFT may not use (48 atoms): 10 s on 4 vCPUs (Intel Xeon).", "r²SCAN single point, 77 runs (spin-polarised): from 18 s (48 atoms, 18 k-points, light settings) to 2.7 min (48 atoms, 48 k-points) on 16 vCPUs (AMD EPYC), summing to 55 min.", "r²SCAN relaxation (48 atoms, 24 k-points, spin-polarised, 5 steps): 62 s on 16 vCPUs (AMD EPYC).", "r²SCAN single point with band energies, 2 runs (48 atoms, 48 k-points, spin-polarised): 1.9 min (bands at 21 k-points) and 3.6 min (bands at 53 k-points) on 16 vCPUs (AMD EPYC).", "Together these used 16 vCPU-hours."]}}